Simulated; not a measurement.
{"formula": "Ca5(BO3)3F", "space_group": "Cm", "property": "an insulator's quasiparticle gap, as photoemission measures it", "method": {"name": "G₀W₀, starting from the crystal as relaxed in r²SCAN", "program": "dft", "settings": {"start": "HSE06"}, "as_run": ["G₀W₀ from HSE06, by the DFT code, on the structure that r²SCAN relaxed in the DFT code, with the screening's full dependence on frequency and without spin–orbit coupling or phonons."], "by_quantity": ["band gap, least direct gap: G₀W₀ from HSE06"], "in_general": "One step of many-body perturbation theory corrects a starting functional's band edges for screened exchange and correlation. Excitons, phonons and spin–orbit coupling, which usually lower absorption edges, are left out. Started from r²SCAN it averaged 0.1 eV above 24 simple solids' measured gaps, and started from HSE06 0.3, scattering by 0.2. From r²SCAN, shallow filled d levels left gaps too narrow, by 1.4 eV in CuCl and 0.5 in ZnO, probably partly because our basis is incomplete. The DFT code calculates the quasiparticle levels. Our own scripts extrapolate them in plane waves and k-points, interpolate the corrections onto the crystal's denser bands, and for heavy atoms may estimate spin–orbit coupling from its effect in r²SCAN."}, "notes": ["G₀W₀ from HSE06, by the DFT code, on the structure that r²SCAN relaxed in the DFT code, with the screening's full dependence on frequency and without spin–orbit coupling or phonons."], "values": {"band_gap_by_G₀W₀_from_HSE06_in_eV": 7.79, "least_direct_gap_by_G₀W₀_from_HSE06_in_eV": 7.79, "excess_of_the_least_direct_gap_over_the_band_gap_by_G₀W₀_from_HSE06_in_eV": 0}, "structure": {"cell": {"a": 8.122, "b": 16.041, "c": 3.534, "beta": 100.77}, "sites": [["Ca", "2a", 0, 0, 0], ["Ca", "4b", 0.112, 0.3824, 0.2933], ["Ca", "4b", 0.235, 0.1783, 0.6357], ["B", "2a", 0.3542, 0, 0.6758], ["B", "4b", 0.4194, 0.304, 0.0495], ["O", "2a", 0.1822, 0, 0.5869], ["O", "4b", 0.0569, 0.1453, 0.06], ["O", "4b", 0.2639, 0.3272, 0.8476], ["O", "4b", 0.4321, 0.2282, 0.2368], ["O", "4b", 0.4413, 0.0742, 0.7212], ["F", "2a", 0.7952, 0, 0.3928]], "relaxed_in": "r²SCAN", "starting_structure": "a measured one from the Crystallography Open Database"}, "notes_on_the_results": {"notes": ["Band gap by G₀W₀: 7.79 eV, direct, at Γ. Other k-points, in another valley or along a flat band, lie so near an edge in energy that whether the gap is direct is too close to tell. Taken at face value, the valence band is 0.04 eV lower at a point near k = (0.33, 0, −0.2) than at Γ. Here k is in the reciprocal axes of the conventional cell.", "In HSE06, G₀W₀'s two edge states lie 6.04 eV apart. With bare exact exchange in place of HSE06's exchange and correlation they would lie 14.5 eV apart, so screening takes back 6.8 eV. The quasiparticles' weights Z are 0.82 at the top and 0.88 at the bottom.", "Convergence: 24 k-points, with the screening and the empty bands cut off at 100 eV, give an unconverged 7.13 eV. Extrapolating the mesh, from 16 and 24 points, changes that by −0.01 eV. Extrapolating the basis, by runs with harder PAW files and cutoffs of up to 260 eV on a coarser mesh, from r²SCAN, and by a remainder that is fitted to higher cutoffs in small cells, changes it by +0.67 eV. The numerical error is about ±0.11 eV, mostly from the basis."], "on_the_method": {"caveats": ["The numerical error is about ±0.11 eV, mostly from the basis."], "uncertainty_of_the_calculation": {"band gap": "0.11 eV"}}}, "run_times": {"this_calculation": ["G₀W₀@HSE06 quasiparticle energies with their ground state, 2 runs (18 atoms, 574 bands, 100 eV screening cutoff): 28 s (16 k-points) and 63 s (24 k-points) on 16 vCPUs (AMD EPYC).", "G₀W₀@r²SCAN quasiparticle energies with their ground state, 3 runs (18 atoms, 3 k-points): from 8 s (574 bands, 100 eV screening cutoff) to 39 s (1,148 bands, 165 eV screening cutoff) on 4 vCPUs (AMD EPYC), summing to 65 s.", "G₀W₀@r²SCAN quasiparticle energies with their ground state (18 atoms, 3 k-points, 2,213 bands, 260 eV screening cutoff): 49 s on 16 vCPUs (AMD EPYC).", "r²SCAN single point with band energies (18 atoms, 48 k-points, bands at 10 k-points): 13 s on 4 vCPUs (AMD EPYC).", "Together these used 43 vCPU-minutes."]}}